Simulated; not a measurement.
{"material": "amorphous HfTiO₄ on Ge", "family": "amorphous insulators on silicon, germanium and other cubic channels", "design": {"channel": "Ge", "host": "Ti", "guest": "Hf", "share": 0.5, "nitrogen": 0}, "what": "one periodic stack of amorphous HfTiO₄ and Ge(001), with two interfaces", "formula": "Hf21Ti21Ge88O100", "method": "A stack is periodic, with two abrupt interfaces on Ge(001), and has no native oxide, interlayer, hydrogen or fixed charge. The insulator has just enough extra anions to take the electrons of the faces' cut bonds. The insulator was melted and quenched between the faces by the learned potential PET-MAD, with every mass set to 25 u, under restraints that keep the channel whole, its back bonds free of anions, the anions apart and the film unpolarised. Then r²SCAN relaxed it for up to about eight steps at one k-point, with the channel's inner planes held, and lined up the two sides by the potentials at their atoms. The insulator's edges are medians over 6 cells of the glass alone, which PET-MAD quenched and r²SCAN relaxed. They are from PBE0 with 1/ε∞ of exact exchange, in one snapshot of PET-MAD's zero-point and 300 K vibrations. The channel's edges are HSE06's at r²SCAN's lattice, with the valence edge raised as spin–orbit coupling raises r²SCAN's. The code is our DFT code, but for the channel's lattice and spin–orbit shift and the glass's ε∞, which are VASP's.", "check_against_measurements": {"summary": "This method failed its check, against internal photoemission from one group on 12 channels and photoemission from seven groups on silicon. Between channels, a change in the insulator's conduction edge over the channel's valence edge was 0.68 eV off (root mean square), where 0.5 was allowed and predicting no change gives 0.70. A change of insulator was 0.69 eV off for electrons, against 0.64, and 0.87 for holes, against 0.92. Without silica, both were about twice as far off as predicting no change. Against internal photoemission, the conduction edges of insulators other than silica lay 0.5 eV too low on silicon, on average, and 0.5 eV too high on germanium. Barriers for holes were 0.7 eV too high on average, and Al₂O₃'s and HfO₂'s on silicon 0.9 to 2.3 eV too high. Nine of the alloy channels weren't compared, SiGe among them. The channel's gap, which the barrier for electrons subtracts, is unchecked, as are the density, the permittivity and the bonds.", "properties": {}}, "caveats": ["The potential feels no long-range field, and it sets where the ions near the interface end up, and so the interface's dipole. Melting eight pairs again in r²SCAN moved their mean barriers by up to 0.7 eV, and the standard errors leave that out.", "A stack has a gap if r²SCAN gives it over 0.3 eV at its one k-point. The others are averaged in, and the mean is unsound if they are the majority.", "By our own rule, a cell is partly crystallised if its cations' strongest Bragg peak is over half a perfect crystal's. Glassy ones have 0.15 to 0.4 of it, and some lie between.", "The hybrid's gaps of these glasses can miss those of real films by about 2 eV either way. Silica's is 9.9 eV against a measured 8.9 (Afanas'ev and Stesmans, 2000)."], "against_photoemission": "This very pair wasn't compared. In the check's HfO₂ on Ge, the insulator's conduction edge over the channel's valence edge is 0.52 eV above one group's measured value, and the barrier for holes is within 0.1 eV of what follows from that group's gap of the insulator. In the check's Hf₂La₂O₇ on Ge, the insulator's conduction edge over the channel's valence edge is 0.71 eV above one group's measured value, and the barrier for holes is 0.65 eV below what follows from that group's gap of the insulator. This design may miss by another amount.", "this_stack": {"electron_barrier_ev": 1.838, "hole_barrier_ev": 2.673, "r2scan_gap_at_one_k_point_ev": 0.883}, "mean_of_all_stacks": {"electron_barrier_ev": 1.588, "hole_barrier_ev": 2.921, "percent_with_a_gap": 100.0}, "partly_crystallised": false, "strongest_bragg_peak_of_the_cations": 0.207, "mean_atom_of_the_channel_faces": {"bonds_to_insulator_anions": 2.062, "bonds_to_insulator_cations": 0.0, "bonds_along_the_face": 0.0, "share_with_under_four_bonds": 0.0}, "largest_force_left_ev_angstrom": 0.081, "quench_ps": 13.8, "structure_from_learned_potential": {"lattice_angstrom": [[11.361, 0.0, 0.0], [0.0, 11.361, 0.0], [0.0, 0.0, 30.988]], "sites_fractional": [["Ge", 0.9888, 0.0034, 0.4537], ["Ge", 0.195, 0.2278, 0.47], ["Ge", 0.0085, 0.5384, 0.4583], ["Ge", 0.2232, 0.7393, 0.4568], ["Ge", 0.5187, 0.024, 0.4565], ["Ge", 0.7295, 0.229, 0.4517], ["Ge", 0.5234, 0.5168, 0.4579], ["Ge", 0.7183, 0.7507, 0.4591], ["Ge", 0.1137, 0.3785, 0.4178], ["Ge", 0.3581, 0.1324, 0.4206], ["Ge", 0.1194, 0.8772, 0.4109], ["Ge", 0.3687, 0.622, 0.416], ["Ge", 0.622, 0.3768, 0.4106], ["Ge", 0.8679, 0.1227, 0.4071], ["Ge", 0.6148, 0.8811, 0.4091], ["Ge", 0.8671, 0.6403, 0.4134], ["Ge", 0.999, 0.2525, 0.3674], ["Ge", 0.2508, 0.0025, 0.3689], ["Ge", 0.997, 0.7527, 0.3661], ["Ge", 0.2476, 0.4949, 0.3696], ["Ge", 0.4908, 0.2484, 0.3692], ["Ge", 0.7464, 0.9957, 0.3643], ["Ge", 0.4925, 0.7456, 0.3676], ["Ge", 0.7516, 0.5022, 0.3675], ["Ge", 0.125, 0.125, 0.3208], ["Ge", 0.375, 0.375, 0.3208], ["Ge", 0.125, 0.625, 0.3208], ["Ge", 0.375, 0.875, 0.3208], ["Ge", 0.625, 0.125, 0.3208], ["Ge", 0.875, 0.375, 0.3208], ["Ge", 0.625, 0.625, 0.3208], ["Ge", 0.875, 0.875, 0.3208], ["Ge", 0.0, 0.0, 0.275], ["Ge", 0.25, 0.25, 0.275], ["Ge", 0.0, 0.5, 0.275], ["Ge", 0.25, 0.75, 0.275], ["Ge", 0.5, 0.0, 0.275], ["Ge", 0.75, 0.25, 0.275], ["Ge", 0.5, 0.5, 0.275], ["Ge", 0.75, 0.75, 0.275], ["Ge", 0.125, 0.375, 0.2291], ["Ge", 0.375, 0.125, 0.2291], ["Ge", 0.125, 0.875, 0.2291], ["Ge", 0.375, 0.625, 0.2291], ["Ge", 0.625, 0.375, 0.2291], ["Ge", 0.875, 0.125, 0.2291], ["Ge", 0.625, 0.875, 0.2291], ["Ge", 0.875, 0.625, 0.2291], ["Ge", 0.0, 0.25, 0.1833], ["Ge", 0.25, 0.0, 0.1833], ["Ge", 0.0, 0.75, 0.1833], ["Ge", 0.25, 0.5, 0.1833], ["Ge", 0.5, 0.25, 0.1833], ["Ge", 0.75, 0.0, 0.1833], ["Ge", 0.5, 0.75, 0.1833], ["Ge", 0.75, 0.5, 0.1833], ["Ge", 0.125, 0.125, 0.1375], ["Ge", 0.375, 0.375, 0.1375], ["Ge", 0.125, 0.625, 0.1375], ["Ge", 0.375, 0.875, 0.1375], ["Ge", 0.625, 0.125, 0.1375], ["Ge", 0.875, 0.375, 0.1375], ["Ge", 0.625, 0.625, 0.1375], ["Ge", 0.875, 0.875, 0.1375], ["Ge", 0.0009, 0.9969, 0.0871], ["Ge", 0.2554, 0.2462, 0.0902], ["Ge", 0.0044, 0.4983, 0.0931], ["Ge", 0.2509, 0.7493, 0.088], ["Ge", 0.5079, 0.9957, 0.0936], ["Ge", 0.7487, 0.2503, 0.0911], ["Ge", 0.504, 0.4972, 0.09], ["Ge", 0.7594, 0.7444, 0.0905], ["Ge", 0.1321, 0.3773, 0.0464], ["Ge", 0.3909, 0.121, 0.0481], ["Ge", 0.1321, 0.8761, 0.0365], ["Ge", 0.3909, 0.6306, 0.0437], ["Ge", 0.6353, 0.3804, 0.0429], ["Ge", 0.8722, 0.1273, 0.0441], ["Ge", 0.6397, 0.8818, 0.0475], ["Ge", 0.9123, 0.6444, 0.0464], ["Ge", 0.9816, 0.2752, 0.0041], ["Ge", 0.2968, 0.9814, 0.9984], ["Ge", 0.0472, 0.7496, 0.9745], ["Ge", 0.2545, 0.512, 0.0001], ["Ge", 0.528, 0.227, 0.0002], ["Ge", 0.736, 0.0198, 0.9945], ["Ge", 0.509, 0.7762, 0.0001], ["Ge", 0.7924, 0.5, 0.0063], ["O", 0.9425, 0.6886, 0.7383], ["Ti", 0.6228, 0.1234, 0.5986], ["O", 0.6506, 0.336, 0.9201], ["O", 0.3738, 0.44, 0.8584], ["Hf", 0.4709, 0.4145, 0.9136], ["Ti", 0.8649, 0.3833, 0.536], ["O", 0.0236, 0.3169, 0.6549], ["O", 0.0667, 0.2742, 0.832], ["O", 0.9944, 0.9192, 0.7235], ["Ti", 0.0104, 0.2306, 0.7779], ["O", 0.2896, 0.3485, 0.7909], ["O", 0.1798, 0.7273, 0.7487], ["O", 0.1141, 0.9642, 0.5483], ["O", 0.4359, 0.2708, 0.9562], ["O", 0.4272, 0.0449, 0.713], ["O", 0.5071, 0.4476, 0.5082], ["Ti", 0.3605, 0.7493, 0.6809], ["Ti", 0.5705, 0.3971, 0.5595], ["O", 0.3754, 0.4972, 0.725], ["O", 0.7249, 0.2052, 0.633], ["O", 0.8989, 0.9244, 0.4896], ["O", 0.0458, 0.7172, 0.6575], ["O", 0.8904, 0.1197, 0.7744], ["Ti", 0.027, 0.7688, 0.8559], ["Hf", 0.666, 0.2, 0.8734], ["O", 0.4918, 0.9447, 0.5048], ["Hf", 0.4558, 0.3259, 0.8118], ["Ti", 0.2227, 0.6296, 0.9157], ["O", 0.5265, 0.0607, 0.8861], ["O", 0.9604, 0.493, 0.7145], ["O", 0.0259, 0.0496, 0.8784], ["O", 0.2316, 0.7344, 0.5811], ["O", 0.629, 0.1251, 0.4738], ["Ti", 0.908, 0.9532, 0.7711], ["Ti", 0.9065, 0.7146, 0.6287], ["O", 0.6054, 0.7526, 0.957], ["O", 0.7934, 0.8471, 0.7823], ["O", 0.4116, 0.1789, 0.7778], ["O", 0.5614, 0.5517, 0.8967], ["O", 0.7486, 0.4139, 0.709], ["O", 0.1195, 0.0982, 0.781], ["Ti", 0.2422, 0.8742, 0.5544], ["Ti", 0.6778, 0.2965, 0.6791], ["O", 0.8941, 0.0677, 0.5608], ["Ti", 0.1678, 0.2408, 0.6582], ["O", 0.2925, 0.0748, 0.8555], ["O", 0.2774, 0.9589, 0.7764], ["O", 0.9102, 0.3635, 0.778], ["O", 0.2653, 0.4956, 0.5472], ["Hf", 0.7911, 0.4413, 0.9017], ["O", 0.7054, 0.8155, 0.513], ["O", 0.7279, 0.4309, 0.5638], ["Hf", 0.3832, 0.4301, 0.6609], ["Ti", 0.9704, 0.5346, 0.7704], ["O", 0.5647, 0.4299, 0.7788], ["O", 0.7949, 0.5542, 0.7769], ["O", 0.4602, 0.8409, 0.6544], ["Ti", 0.8327, 0.9275, 0.5463], ["O", 0.8753, 0.3787, 0.9832], ["O", 0.2177, 0.2772, 0.8936], ["O", 0.5865, 0.9699, 0.793], ["O", 0.7916, 0.6082, 0.877], ["Ti", 0.5706, 0.9378, 0.8499], ["O", 0.8832, 0.8269, 0.8793], ["O", 0.471, 0.47, 0.598], ["O", 0.4383, 0.8478, 0.8396], ["O", 0.8068, 0.7538, 0.6684], ["O", 0.4193, 0.7496, 0.7375], ["Hf", 0.5073, 0.5965, 0.7559], ["Hf", 0.4908, 0.6804, 0.8598], ["O", 0.504, 0.09, 0.6312], ["O", 0.619, 0.216, 0.8072], ["O", 0.0796, 0.4994, 0.6004], ["O", 0.2827, 0.8213, 0.4987], ["Hf", 0.3619, 0.99, 0.6508], ["O", 0.4853, 0.2668, 0.8729], ["O", 0.7542, 0.5565, 0.9544], ["Hf", 0.3052, 0.7872, 0.7891], ["O", 0.3553, 0.6099, 0.6454], ["O", 0.1395, 0.1609, 0.6084], ["O", 0.0475, 0.2055, 0.9606], ["O", 0.9662, 0.6578, 0.822], ["O", 0.9549, 0.3895, 0.8983], ["O", 0.9278, 0.503, 0.5051], ["O", 0.1219, 0.4818, 0.7832], ["Hf", 0.7973, 0.5988, 0.7046], ["O", 0.6689, 0.9709, 0.5722], ["O", 0.998, 0.3113, 0.5564], ["O", 0.2012, 0.2544, 0.5262], ["Hf", 0.357, 0.1494, 0.9052], ["Ti", 0.2233, 0.4153, 0.7367], ["Hf", 0.0271, 0.2302, 0.8979], ["Ti", 0.0634, 0.7761, 0.7132], ["O", 0.3409, 0.9608, 0.5868], ["O", 0.3194, 0.4942, 0.9469], ["O", 0.6197, 0.6338, 0.4701], ["O", 0.0976, 0.7528, 0.9173], ["O", 0.3543, 0.6969, 0.9021], ["O", 0.3058, 0.2947, 0.6984], ["O", 0.8422, 0.1734, 0.8999], ["O", 0.674, 0.2079, 0.7289], ["Ti", 0.8592, 0.0076, 0.8918], ["Ti", 0.5699, 0.8587, 0.5436], ["O", 0.0008, 0.9008, 0.8148], ["O", 0.6256, 0.1211, 0.9754], ["O", 0.1203, 0.269, 0.733], ["O", 0.5363, 0.3509, 0.668], ["O", 0.8076, 0.283, 0.4963], ["O", 0.7353, 0.0245, 0.8565], ["Hf", 0.158, 0.9958, 0.831], ["O", 0.073, 0.1204, 0.4813], ["O", 0.4869, 0.7296, 0.5587], ["O", 0.2461, 0.8542, 0.6765], ["O", 0.1848, 0.8159, 0.84], ["Hf", 0.0591, 0.1302, 0.5541], ["Hf", 0.7741, 0.7022, 0.8189], ["Ti", 0.1677, 0.3934, 0.5714], ["O", 0.3853, 0.634, 0.8091], ["O", 0.6487, 0.7943, 0.8701], ["Hf", 0.197, 0.4033, 0.8438], ["O", 0.6252, 0.6204, 0.7112], ["O", 0.8862, 0.8114, 0.5795], ["O", 0.7897, 0.9574, 0.9446], ["O", 0.567, 0.2385, 0.5625], ["Hf", 0.5515, 0.0967, 0.7547], ["O", 0.118, 0.6368, 0.4776], ["O", 0.1454, 0.6133, 0.9752], ["Hf", 0.7576, 0.7301, 0.9255], ["Ti", 0.027, 0.4743, 0.6568], ["O", 0.3937, 0.8674, 0.9803], ["O", 0.2793, 0.0552, 0.9495], ["Hf", 0.3605, 0.6186, 0.5796], ["O", 0.8968, 0.7432, 0.9646], ["Hf", 0.7317, 0.3526, 0.7774], ["O", 0.6072, 0.6587, 0.8063], ["O", 0.2205, 0.09, 0.6801], ["O", 0.8741, 0.5543, 0.6423], ["Hf", 0.2675, 0.1186, 0.7421], ["O", 0.1574, 0.5571, 0.8712], ["O", 0.26, 0.3487, 0.62], ["O", 0.7449, 0.3577, 0.8447], ["O", 0.1733, 0.4849, 0.6867]]}, "structure_after_r2scan": {"lattice_angstrom": [[11.361, 0.0, 0.0], [0.0, 11.361, 0.0], [0.0, 0.0, 30.988]], "sites_fractional": [["Ge", 0.9914, 0.9995, 0.4524], ["Ge", 0.1952, 0.2275, 0.4682], ["Ge", 0.0116, 0.5387, 0.4582], ["Ge", 0.2255, 0.7375, 0.4563], ["Ge", 0.5208, 0.0239, 0.4554], ["Ge", 0.7304, 0.2266, 0.451], ["Ge", 0.5261, 0.515, 0.4575], ["Ge", 0.7172, 0.7473, 0.4579], ["Ge", 0.113, 0.3782, 0.4175], ["Ge", 0.3587, 0.131, 0.4207], ["Ge", 0.1223, 0.8747, 0.4102], ["Ge", 0.3714, 0.6211, 0.4163], ["Ge", 0.6237, 0.3754, 0.4104], ["Ge", 0.8698, 0.1212, 0.4072], ["Ge", 0.6156, 0.8799, 0.4088], ["Ge", 0.8698, 0.6403, 0.4141], ["Ge", 0.9992, 0.252, 0.3666], ["Ge", 0.2515, 0.0027, 0.3679], ["Ge", 0.9969, 0.752, 0.3654], ["Ge", 0.2485, 0.4951, 0.369], ["Ge", 0.4912, 0.2481, 0.3686], ["Ge", 0.747, 0.9956, 0.3637], ["Ge", 0.4929, 0.7451, 0.3669], ["Ge", 0.7528, 0.5032, 0.3673], ["Ge", 0.125, 0.125, 0.3208], ["Ge", 0.375, 0.375, 0.3208], ["Ge", 0.125, 0.625, 0.3208], ["Ge", 0.375, 0.875, 0.3208], ["Ge", 0.625, 0.125, 0.3208], ["Ge", 0.875, 0.375, 0.3208], ["Ge", 0.625, 0.625, 0.3208], ["Ge", 0.875, 0.875, 0.3208], ["Ge", 0.0, 0.0, 0.275], ["Ge", 0.25, 0.25, 0.275], ["Ge", 0.0, 0.5, 0.275], ["Ge", 0.25, 0.75, 0.275], ["Ge", 0.5, 0.0, 0.275], ["Ge", 0.75, 0.25, 0.275], ["Ge", 0.5, 0.5, 0.275], ["Ge", 0.75, 0.75, 0.275], ["Ge", 0.125, 0.375, 0.2291], ["Ge", 0.375, 0.125, 0.2291], ["Ge", 0.125, 0.875, 0.2291], ["Ge", 0.375, 0.625, 0.2291], ["Ge", 0.625, 0.375, 0.2291], ["Ge", 0.875, 0.125, 0.2291], ["Ge", 0.625, 0.875, 0.2291], ["Ge", 0.875, 0.625, 0.2291], ["Ge", 0.0, 0.25, 0.1833], ["Ge", 0.25, 0.0, 0.1833], ["Ge", 0.0, 0.75, 0.1833], ["Ge", 0.25, 0.5, 0.1833], ["Ge", 0.5, 0.25, 0.1833], ["Ge", 0.75, 0.0, 0.1833], ["Ge", 0.5, 0.75, 0.1833], ["Ge", 0.75, 0.5, 0.1833], ["Ge", 0.125, 0.125, 0.1375], ["Ge", 0.375, 0.375, 0.1375], ["Ge", 0.125, 0.625, 0.1375], ["Ge", 0.375, 0.875, 0.1375], ["Ge", 0.625, 0.125, 0.1375], ["Ge", 0.875, 0.375, 0.1375], ["Ge", 0.625, 0.625, 0.1375], ["Ge", 0.875, 0.875, 0.1375], ["Ge", 0.0016, 0.9953, 0.0884], ["Ge", 0.2542, 0.246, 0.0915], ["Ge", 0.0057, 0.4973, 0.093], ["Ge", 0.2472, 0.7512, 0.0884], ["Ge", 0.5075, 0.9956, 0.0943], ["Ge", 0.7474, 0.2507, 0.092], ["Ge", 0.5022, 0.4978, 0.0911], ["Ge", 0.7604, 0.7442, 0.0905], ["Ge", 0.1312, 0.3734, 0.0463], ["Ge", 0.385, 0.1184, 0.0495], ["Ge", 0.1241, 0.8731, 0.0358], ["Ge", 0.3862, 0.6295, 0.0454], ["Ge", 0.6279, 0.3767, 0.0437], ["Ge", 0.8714, 0.1257, 0.0467], ["Ge", 0.6381, 0.88, 0.0481], ["Ge", 0.9047, 0.634, 0.045], ["Ge", 0.98, 0.2695, 0.0058], ["Ge", 0.2895, 0.9798, 0.0007], ["Ge", 0.0209, 0.7361, 0.9806], ["Ge", 0.2498, 0.512, 0.0025], ["Ge", 0.5198, 0.2236, 0.0023], ["Ge", 0.7328, 0.0239, 0.9981], ["Ge", 0.5016, 0.7759, 0.0031], ["Ge", 0.7861, 0.4882, 0.0072], ["O", 0.9092, 0.6828, 0.7413], ["Ti", 0.6257, 0.1216, 0.598], ["O", 0.6423, 0.3296, 0.9211], ["O", 0.3683, 0.4417, 0.8608], ["Hf", 0.4615, 0.4124, 0.9162], ["Ti", 0.8656, 0.3821, 0.535], ["O", 0.0225, 0.3073, 0.658], ["O", 0.0651, 0.2676, 0.8326], ["O", 0.9624, 0.9169, 0.7278], ["Ti", 0.0033, 0.2232, 0.7806], ["O", 0.2856, 0.3608, 0.7922], ["O", 0.1514, 0.7345, 0.7507], ["O", 0.1175, 0.9617, 0.5499], ["O", 0.4279, 0.2689, 0.9586], ["O", 0.4169, 0.0428, 0.7141], ["O", 0.5045, 0.4478, 0.5083], ["Ti", 0.3694, 0.7485, 0.6785], ["Ti", 0.5723, 0.3943, 0.5586], ["O", 0.3676, 0.4908, 0.7243], ["O", 0.7268, 0.2032, 0.6327], ["O", 0.9047, 0.9234, 0.4901], ["O", 0.0277, 0.7294, 0.6601], ["O", 0.8739, 0.1192, 0.7823], ["Ti", 0.0093, 0.7594, 0.8591], ["Hf", 0.6532, 0.1924, 0.8745], ["O", 0.4924, 0.9428, 0.5035], ["Hf", 0.4457, 0.3216, 0.8138], ["Ti", 0.2078, 0.6302, 0.919], ["O", 0.5098, 0.054, 0.8875], ["O", 0.9517, 0.4909, 0.7153], ["O", 0.0167, 0.046, 0.881], ["O", 0.2391, 0.7323, 0.5815], ["O", 0.6322, 0.1219, 0.474], ["Ti", 0.8859, 0.953, 0.7775], ["Ti", 0.8929, 0.7116, 0.6295], ["O", 0.596, 0.7484, 0.9599], ["O", 0.773, 0.8451, 0.7878], ["O", 0.3937, 0.1773, 0.7789], ["O", 0.5477, 0.5546, 0.902], ["O", 0.7404, 0.4028, 0.7092], ["O", 0.1016, 0.0828, 0.7798], ["Ti", 0.2468, 0.8717, 0.5543], ["Ti", 0.6702, 0.2835, 0.68], ["O", 0.8945, 0.0652, 0.5613], ["Ti", 0.1677, 0.2345, 0.6559], ["O", 0.2711, 0.0721, 0.8585], ["O", 0.269, 0.9539, 0.7787], ["O", 0.9012, 0.3562, 0.7787], ["O", 0.2623, 0.4935, 0.548], ["Hf", 0.7859, 0.4283, 0.902], ["O", 0.7064, 0.8157, 0.5114], ["O", 0.7286, 0.4295, 0.5632], ["Hf", 0.3816, 0.4274, 0.6606], ["Ti", 0.9545, 0.5235, 0.7719], ["O", 0.5535, 0.4229, 0.7799], ["O", 0.7786, 0.5389, 0.7786], ["O", 0.4731, 0.8447, 0.6555], ["Ti", 0.8332, 0.9263, 0.5457], ["O", 0.8716, 0.3694, 0.9845], ["O", 0.2105, 0.2798, 0.8948], ["O", 0.5693, 0.9665, 0.7957], ["O", 0.7769, 0.5922, 0.8764], ["Ti", 0.5557, 0.9288, 0.8521], ["O", 0.8642, 0.812, 0.8809], ["O", 0.4744, 0.4655, 0.5979], ["O", 0.4236, 0.8394, 0.8413], ["O", 0.7862, 0.7437, 0.6675], ["O", 0.4033, 0.7419, 0.7378], ["Hf", 0.4937, 0.5899, 0.757], ["Hf", 0.472, 0.672, 0.8607], ["O", 0.5107, 0.0903, 0.6327], ["O", 0.6035, 0.2099, 0.8088], ["O", 0.0743, 0.4902, 0.6017], ["O", 0.2838, 0.8204, 0.4984], ["Hf", 0.3672, 0.9875, 0.6503], ["O", 0.4743, 0.2628, 0.8751], ["O", 0.7489, 0.5433, 0.955], ["Hf", 0.287, 0.7798, 0.7885], ["O", 0.3596, 0.6069, 0.644], ["O", 0.143, 0.1657, 0.6042], ["O", 0.0419, 0.1997, 0.9614], ["O", 0.9516, 0.6499, 0.8232], ["O", 0.9525, 0.3846, 0.8984], ["O", 0.932, 0.5016, 0.5052], ["O", 0.1079, 0.4766, 0.7842], ["Hf", 0.7826, 0.5876, 0.7038], ["O", 0.6697, 0.9696, 0.5711], ["O", 0.9953, 0.3068, 0.5559], ["O", 0.2002, 0.256, 0.5241], ["Hf", 0.3468, 0.1458, 0.9063], ["Ti", 0.2156, 0.4096, 0.7368], ["Hf", 0.0246, 0.226, 0.8991], ["Ti", 0.027, 0.7729, 0.7176], ["O", 0.3481, 0.9583, 0.586], ["O", 0.3111, 0.4926, 0.9492], ["O", 0.6288, 0.6252, 0.4715], ["O", 0.0765, 0.7439, 0.9218], ["O", 0.3388, 0.6969, 0.9044], ["O", 0.2962, 0.2932, 0.6974], ["O", 0.8341, 0.1734, 0.8993], ["O", 0.6632, 0.1975, 0.7305], ["Ti", 0.8507, 0.0088, 0.8946], ["Ti", 0.5708, 0.858, 0.5422], ["O", 0.9812, 0.8976, 0.8199], ["O", 0.6197, 0.1199, 0.9785], ["O", 0.1211, 0.2613, 0.7382], ["O", 0.5292, 0.3399, 0.669], ["O", 0.8086, 0.2809, 0.4958], ["O", 0.7195, 0.0189, 0.8612], ["Hf", 0.1437, 0.9874, 0.8317], ["O", 0.0763, 0.1166, 0.4802], ["O", 0.4894, 0.7278, 0.5573], ["O", 0.2576, 0.853, 0.6732], ["O", 0.1679, 0.8091, 0.841], ["Hf", 0.0583, 0.1265, 0.5514], ["Hf", 0.7596, 0.6922, 0.8202], ["Ti", 0.1663, 0.3883, 0.5711], ["O", 0.3666, 0.6281, 0.8092], ["O", 0.6321, 0.7831, 0.8718], ["Hf", 0.1897, 0.4065, 0.8449], ["O", 0.6105, 0.6091, 0.7117], ["O", 0.8785, 0.8096, 0.5803], ["O", 0.7947, 0.9723, 0.9487], ["O", 0.5675, 0.2355, 0.5621], ["Hf", 0.5365, 0.0936, 0.7574], ["O", 0.1206, 0.6365, 0.478], ["O", 0.14, 0.6123, 0.9793], ["Hf", 0.7391, 0.7119, 0.9257], ["Ti", 0.021, 0.4656, 0.6575], ["O", 0.3885, 0.8682, 0.9831], ["O", 0.273, 0.0549, 0.952], ["Hf", 0.365, 0.6141, 0.5783], ["O", 0.8714, 0.7485, 0.9654], ["Hf", 0.7213, 0.3454, 0.7785], ["O", 0.5914, 0.6493, 0.8079], ["O", 0.215, 0.0864, 0.6787], ["O", 0.8696, 0.5491, 0.643], ["Hf", 0.255, 0.1094, 0.7421], ["O", 0.1461, 0.5565, 0.8735], ["O", 0.2604, 0.3484, 0.6198], ["O", 0.7356, 0.3471, 0.8453], ["O", 0.1639, 0.4849, 0.6877]]}, "definitions": "The barrier for holes is the channel's valence edge less the insulator's, and that for electrons is the insulator's conduction edge less the channel's. By our own rule, the glass's valence edge passes over one filled level for every 20 anions, which in oxides usually puts it 0.2 to 0.7 eV under the highest, and with nitrogen can put it further. Its conduction edge passes over up to as many empty levels that are spread over fewer than ten atoms.", "run_times": ["r²SCAN and HSE06 on the channel's crystal in our DFT code (8 atoms): 44 s on 16 vCPUs (Intel Xeon).", "melt, quench and vibrations of the glass with PET-MAD, 6 runs (102 atoms): 2,140 to 2,190 s each on 4 vCPUs (AMD EPYC).", "r²SCAN relaxation of the glass in our DFT code, 6 runs (102 atoms): 198 to 529 s each on 16 vCPUs (AMD EPYC, Intel Xeon).", "levels of the glass in our DFT code, once with HSE06 and twice with dielectric-dependent PBE0, 6 runs (102 atoms): 435 to 1,007 s each on 16 vCPUs (AMD EPYC, Intel Xeon).", "melt and quench of the insulator on the channel with PET-MAD, 10 runs (230 atoms): 632 to 1,403 s each on 16 vCPUs (AMD EPYC, Intel Xeon).", "r²SCAN relaxation of the stack in our DFT code, 10 runs (230 atoms): 281 to 1,574 s each on 16 vCPUs (AMD EPYC, Intel Xeon)."]}